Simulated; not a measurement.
{"formula": "Ti10GeBi6", "space_group": "P-31m", "property": "plasma frequency and Fermi velocity", "method": {"name": "r²SCAN", "program": "The DFT code and BoltzTraP2 26.3.1", "known_error": "In our tests on 28 metals, its plasma frequencies missed the measured ones by 13% in the median and were mostly too high, most of all in the magnets Fe and FeSn, at 1.7 and 2.6 times the measured."}, "notes": ["BoltzTraP2 interpolated the bands from 591 irreducible k-points. The sums over the Fermi surface are at 300 K, without spin–orbit coupling. The plasma frequency is Drude's, unscreened. All electrons are taken to have one mean free path λ, which isn't calculated. Correlations that make electrons heavier are left out.", "These are the figures of the magnetic order that is given, and can change much with that order."], "caution": "The crystal's structure or ground state is in some doubt; see the notes after the results.", "structure": {"cell": {"a": 8.296, "c": 5.609}, "sites": [["Ti", "2c", "1/3", "2/3", 0], ["Ti", "2d", "1/3", "2/3", 0.5], ["Ti", "6k", 0.2531, 0, 0.2658], ["Ge", "1a", 0, 0, 0], ["Bi", "6k", 0.388, 0, 0.7513]], "relaxed_in": "r²SCAN", "starting_structure": "a calculated one from the Alexandria database"}, "values": {"plasma_frequency_eV": 1.87, "rms_fermi_velocity_1e5_m_per_s": 1.99, "resistivity_times_mean_free_path_1e-16_ohm_m2": 31.5, "lowest_plasma_frequency_eV": 1.63, "highest_plasma_frequency_eV": 2.27, "resistivity_times_mean_free_path_along_best_axis_1e-16_ohm_m2": 23.5, "resistivity_times_mean_free_path_along_worst_axis_1e-16_ohm_m2": 38.0, "spin_polarisation_of_current_percent": -4}, "ground_state": {"method": "r²SCAN", "program": "dft", "energy_above_hull_meV_per_atom": 69, "magnetic_order": "ferrimagnetic", "kind_of_order_is_decided_in_this_method": false}, "notes_on_the_results": {"notes": ["The plasma frequency is 1.63 eV in the ab plane and 2.27 along c, with a root mean square of 1.87.", "The resistivity times λ is 38.0 × 10⁻¹⁶ Ω m² in the ab plane and 23.5 along c, with a harmonic mean of 31.5.", "The mean plasma frequency is 1.30 eV for the majority spin and 1.35 eV for the minority spin, which add in squares. In these sums the two spins have 0.30 and 0.37 states per eV and atom, with root-mean-square velocities of 2.06 and 1.93 × 10⁵ m/s. With one relaxation time, the current's spin polarisation is 4%, in favour of the minority spin.", "The remaining notes are on the crystal's structure and ground state.", "The magnetic order is undecided, since the lowest states are too close to rank with confidence. DFT often gives a metal weak moments that the real one lacks, so this one's may not be real."]}, "run_times": {"this_property": ["r²SCAN single point with band energies, 7 runs (17 atoms, 324 k-points, spin-polarised): from 48 s (bands at 224 k-points) to 2.7 min (bands at 591 k-points) on 16 vCPUs, summing to 11 min.", "BoltzTraP2, band interpolation and Boltzmann transport, 4 runs (17 atoms): from 4 s (19 bands, 44 irreducible k-points) to 10 s (20 bands, 591 irreducible k-points) on 4 vCPUs (AMD EPYC), summing to 25 s.", "Together these used 2.9 vCPU-hours."]}}